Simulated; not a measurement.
{"title": "A matched pair for the selective deposition of Ru: Ru(EtCp)(NC₄H₄), with SiMe₃(NMe₂) as the inhibitor, on Ru(0001) and on SiO₂", "precursor": "Ru(EtCp)(NC₄H₄) [(ethylcyclopentadienyl)(pyrrolyl)ruthenium]", "inhibitor": "SiMe₃(NMe₂) [(dimethylamino)trimethylsilane]", "co-reactant": "H₂ [hydrogen]", "series": ["Selective deposition: each precursor, after SiMe₃(NMe₂) [(dimethylamino)trimethylsilane], on two surfaces. The first is bare Ru(0001), and the second is amorphous SiO₂ with 4.1 OH per nm²", "Selective deposition: Ru(EtCp)(NC₄H₄) [(ethylcyclopentadienyl)(pyrrolyl)ruthenium], after each inhibitor, on two surfaces. The first is bare Ru(0001), and the second is amorphous SiO₂ with 4.1 OH per nm²"], "method": "Plane-wave PAW DFT, on periodic slabs. Learned potentials quenched any glass and proposed the poses and paths, and r²SCAN+rVV10 refined the lowest, so it gives the structures, bond lengths and charges. The other functionals' energies are single points on those structures, with hybrids only where the slab has a gap. A lower pose or path may exist, and only a few sorts of first reaction were searched. On a layer those were up to three sorts at what is left of the surface, and one attack on the inhibitor.", "known_errors": "Such calculations failed our test of whether they predict a measured selectivity. A kinetic rule, which we fixed beforehand, turned their energies into a call of growth on one surface, on the other, or with no selectivity. It was right for 22 of 50 published cases (44%), where always saying “no selectivity” is right for 25. Of the 25 selective cases it got 6 and had 3 backwards, and it called 9 of the other 25 selective. Where all the functionals agreed it was right for 19 of 38. On 24 further cases it got 11, as does that same guess. This tests the slabs, the energies and that rule together, and says nothing of any one energy's accuracy. The simpler comparisons of rates that are given here weren't tested themselves, and neither they nor the methods' agreement should be read as a forecast of whether or where a film grows. Each surface is one small, ideal patch, which is taken to stay as it is. A rate is that of the most reactive site that was found, however scarce, so a face with few such sites can seem as reactive as one with many. Steps, grain boundaries, dirt, later reactions, the precursor's decomposition in the gas and the growth of nuclei are left out, so a ratio of first steps' rates isn't a film's selectivity. This method's transition states missed our check against measurements: r²SCAN+rVV10 put 18 of 19, mostly of small molecules on silicon and metals, lower against the gas than experiments do, and was off by 0.38 eV on average (76% of their mean size, or 3.7 decades in a rate at 250 °C), and rev-vdW-DF2 by 0.30 eV (59%). A second check judged r²SCAN+rVV10's mean errors by pass marks that we fixed beforehand. Its measurements are mostly of small molecules, and its desorptions mostly of weakly bound ones, near 200 K. The 55 free-energy barriers to desorption from metals were 22% off, mostly too high, which passes, but is no better than guessing one value for all (rev-vdW-DF2 was 30% off, mostly too low, and misses). Without Au and Ag r²SCAN+rVV10's error is 32%, which would miss. The 31 on bare oxides and graphite were 18% off, which passes (rev-vdW-DF2 was 29% off, and misses). The 20 prefactors of desorption were 1.5 decades off, mostly too high, which only just passes, but is no better than guessing one value for all. The 16 free-energy barriers to a first reaction on metals were 26% off, mostly too low, which misses (rev-vdW-DF2 was 26% off, mostly too low, and misses). The 14 free-energy barriers to a layer's decomposition on metals were 51% off, mostly too high, which misses, and is no better than guessing one value for all (rev-vdW-DF2 was 50% off, and misses). The worst was four times too high, in a perfect layer that left its fragments no free site, and 3 more layers gave no value. The 10 chances that a precursor reacts at a collision were 4.2 decades off, too high in 8, which misses, and is no better than guessing one value for all (rev-vdW-DF2 was 4.0 decades off, too high in 8, and misses). About half of those references are our estimates from the dose that saturates a face, whereas the calculation is for its best site. The 12 chances that H₂ or CH₄ reacts at a collision with a metal were 1.6 decades off, too high in 12, which passes (rev-vdW-DF2 was 1.0 decades off, too high in 10, and passes). The 43 full layers' densities were 27% off, which misses. On metals the outcome was right for 42 of 43 molecules that react on heating, and 18 of 27 that leave whole, which misses. Another 5 of its slowest cases hadn't ended. No rate was checked for a precursor of Mo, Ru or Hf, on a native oxide, or for any precursor on a layer. The SiO₂ slab isn't in its lowest form. The values here count from the slab as it was prepared, unless they say otherwise.", "definitions": "Energies are electronic ones, in eV, with no zero-point term. A binding energy, a top and a reaction energy count from the surface and the molecule apart, and are negative where they lie lower. A reaction's top is its highest saddle, or what stands in for one, and its products may lie higher still. Its barrier is that top above the whole molecule's bound state, as it's given. No barrier was searched between that state and the gas or a path's start, so the desorption barrier is taken as the binding's size. A reaction's values are those of the site where its path was followed, and its product may lie lower at another. A table of the fastest reaction's rates takes each method's own fastest at each temperature. But on a layer each reaction's way in from the gas was followed too, and gives the top where it's the harder step. A layer's loss counts from the intact layer, with any co-reactant apart. It's that of one of the better-held molecules, so a weaker one may go sooner, and the last ones later. A method that has no value for it is given r²SCAN+rVV10's in the fates. Those and the uptakes are a freshly dosed layer's, before any co-reactant. A star marks what is bound to the surface, and ·H a molecule or ligand that has taken up a hydrogen.", "rates": {"about": "Rates are by transition-state theory, from each named method's energies on r²SCAN+rVV10's structures, with a value for each temperature. The spread is the range of the methods' logarithms. rev-vdW-DF2 and optB88-vdW are close kin, so their agreement shows little. Gases are ideal, with their translation, rigid rotation, symmetry number and spin. Calculated vibrations are r²SCAN+rVV10's harmonic ones, of the whole molecule and of the surface's light atoms that it engages. A small imaginary one counts as real, and any under 50 cm⁻¹ is raised to that. Estimated vibrations come from a rule of ours, which turns a gas's rigid motions into soft vibrations and is fitted to calculated ones, so their prefactors are only typical ones. On 919 calculated states, most of them outside that fit, it misses the free energy's thermal part by 12% on average (about 13-fold in a rate at 280 °C), and by far more with bulky ligands, so it's shifted to match a like calculated state where there is one. For a bulky precursor that is bonded or reacting on an insulator's layer, that shift instead comes from fits of ours to how tightly its structure is held, made on about 4,000 calculated states. With each face left out in turn, they miss those states' thermal part by 5% on average (about threefold in a rate at 250 °C). They're less sure in the most crowded states, and at a top that is no saddle. On a conductor's layer the same fits are used, and are less sure, since they were made on insulators. They're corrected there by half of their mean miss on the clean face, for that precursor or else for others. Every site is taken to cover 0.2 nm², to match the calculated one, to ignore its neighbours and to trap each molecule that strikes it while it's empty. Desorption follows from that by detailed balance. “At once” marks a constant over kT/h, about 10¹³ s⁻¹, where this theory fails and no spread is given. A reaction's rate is how fast an unreacted site is converted for good, if that were its only reaction. A product can fall back until its by-product leaves, or until a further step uses it up, which is assumed to take a second. Only the time that a site spends unreacted is counted, so a rate can exceed that step's. A layer's group that leaves as a molecule counts as lost only once it's in the gas. An H atom that splits off an arriving molecule on a metal is assumed not to return. The rate includes the wait for a molecule, so it can't exceed the collisions, and methods that all reach that limit may still differ on the barrier. Tunnelling, other conformers and a weakly bound molecule's free gliding are left out, so the spread isn't the whole error. These are single steps on an ideal face, and not rates of growth.", "celsius": [150, 250, 350], "pressures_Pa": {"inhibitor": 100, "co-reactant": 100}}, "surfaces": {"Ru(0001)": {"is": "bare Ru(0001)", "work_function_eV": {"r²SCAN+rVV10": 5.15}}, "SiO₂": {"is": "amorphous SiO₂ with 4.1 OH per nm²", "note": "This is one patch of 1.5 nm² of one glass, whose sites differ from each other and from other patches'. It has strained small rings, and hollows about 5 Å deep.", "slab's_band_edges_from_the_vacuum_eV": {"r²SCAN+rVV10": {"highest_filled": -8.15, "lowest_empty": -1.93}, "HSE06-D3(BJ)": {"highest_filled": -9.09, "lowest_empty": -1.75}}}}, "precursor_on_the_clean_surfaces": {"Ru(0001)": {"cell": "1.01 nm², 64 atoms before the gas, 3×3 k-points and 510 eV", "doubts": ["Some of these results are doubtful; see the notes after them."], "whole_molecule": {"held_by": "3 bonds between its Ru and the face's Ru, 1 bond between its N and the face's Ru and 4 bonds between its C and the face's Ru", "shortest_distances_Å": {"its Ru to the face's Ru": 2.59, "its N to the face's Ru": 2.06, "its C to the face's Ru": 2.23}, "its_most_stretched_bond": "Ru–C, by 99%", "bader_charge_of_the_bound_molecule_e": -0.42, "binding_energy_eV": {"r²SCAN+rVV10": -4.36, "rev-vdW-DF2": -3.93, "optB88-vdW": -3.88, "spread": "0.48 eV (11%)"}, "vibrations": "calculated", "desorption": {"log10_prefactor_per_second_at_250_C": 18.6, "log10_rate_constant_per_second": {"r²SCAN+rVV10": [-33.1, -23.2, -16.5], "rev-vdW-DF2": [-28.1, -19.1, -13.1], "optB88-vdW": [-27.4, -18.6, -12.6], "spread": [5.7, 4.6, 3.9]}}}, "fastest_reaction_by_r²SCAN+rVV10_at_250_C": {"equation": "Ru(EtCp)(NC₄H₄) → C₁₁H₁₂NRu* + H*, by C–H scission", "doubts": ["Some of these results are doubtful; see the notes after them."], "sort": "scission of one of its C–H bonds", "lengths_at_its_top_Å": {"C–H, parting": 1.48}, "bader_charge_of_the_gas's_atoms_at_its_end_e": -0.92, "reaction_energy_eV": {"r²SCAN+rVV10": -4.1, "rev-vdW-DF2": -3.65, "optB88-vdW": -3.49, "spread": "0.61 eV (15%)"}, "vibrations": "calculated and estimated", "log10_prefactor_per_second_at_250_C": 13.3, "notes_on_the_results": {"doubts": ["By r²SCAN+rVV10 at 250 °C its H could return within a second, so its rate holds only if that H is carried off.", "On its path the molecule comes near its periodic image, so the values include that contact."]}}, "other_reactions": [{"equation": "Ru(EtCp)(NC₄H₄) → Ru(EtCp)* + NC₄H₄*", "doubts": ["Some of these results are doubtful; see the notes after them."], "r²SCAN+rVV10": {"reaction_energy_eV": -3.98}, "notes_on_the_results": {"doubts": ["At 250 °C its product mostly falls back.", "One of its bonds parts where no saddle was located, so its saddle is that of another stage.", "On its path the molecule comes near its periodic image, so the values include that contact."]}}], "notes_on_the_results": {"doubts": ["The bound molecule comes within 2.4 Å of its periodic image, so its energy includes that contact.", "The bound molecule has a bond far longer than in the gas (Ru–C, by 99%), so it's only loosely called whole. Its binding, and the barriers that count from it, are those of a molecule that has already opened or partly come apart."]}}, "SiO₂": {"cell": "1.45 nm², 101 atoms before the gas, 1×1 k-points and 540 eV", "whole_molecule": {"held_by": "2 hydrogen bonds between its N and the face's H", "shortest_distances_Å": {"its N to the face's H": 1.61}, "bader_charge_of_the_bound_molecule_e": 0.1, "binding_energy_eV": {"r²SCAN+rVV10": -1.49, "rev-vdW-DF2": -1.44, "optB88-vdW": -1.76, "HSE06-D3(BJ)": -1.63, "ωB97M-V": -1.49, "spread": "0.32 eV (21%)"}, "vibrations": "calculated", "desorption": {"log10_prefactor_per_second_at_250_C": 18.8, "log10_rate_constant_per_second": {"r²SCAN+rVV10": [2.0, 5.2, 7.4], "rev-vdW-DF2": [2.6, 5.7, 7.8], "optB88-vdW": [-1.1, 2.7, 5.3], "HSE06-D3(BJ)": [0.4, 3.9, 6.3], "ωB97M-V": [2.0, 5.3, 7.4], "spread": [3.7, 3.0, 2.5]}}}, "fastest_reaction_by_r²SCAN+rVV10_at_250_C": {"equation": "O–H* + Ru(EtCp)(NC₄H₄) → O–Ru(EtCp)* + pyrrole", "doubts": ["Its rate, and any one energy for its whole equation, let the by-product leave as the product takes its settled form, which has more bonds to the face. No barrier to that was searched for, so the rate is an upper limit."], "sort": "exchange of its NC₄H₄ with the face's O–H", "lengths_at_its_top_Å": {"O–H, parting": 1.65, "H–N, forming": 1.05, "Ru–O, forming": 2.64}, "reaction_energy_with_the_by_product_in_the_gas_eV": {"r²SCAN+rVV10": 0.42, "rev-vdW-DF2": 0.45, "optB88-vdW": 0.11, "HSE06-D3(BJ)": 0.37, "ωB97M-V": 0.42, "spread": "0.34 eV (81%)"}, "vibrations": "calculated", "log10_prefactor_per_second_at_250_C": 12.6, "notes_on_the_results": {"doubts": ["A path with a saddle 0.73 eV lower was passed over, for its poorer product or its other stages."]}}, "other_reactions": [{"equation": "O–H* + Ru(EtCp)(NC₄H₄) → O–Ru(NC₄H₄)* + EtCpH", "doubts": ["Its rate, and any one energy for its whole equation, let the by-product leave as the product takes its settled form, which has more bonds to the face. No barrier to that was searched for, so the rate is an upper limit.", "Some of these results are doubtful; see the notes after them."], "r²SCAN+rVV10": {"reaction_energy_with_the_by_product_in_the_gas_eV": 1.74}, "notes_on_the_results": {"doubts": ["Another proposed path, which might be lower, came to nothing in DFT."]}}]}}, "inhibitor_on_the_clean_surfaces": {"Ru(0001)": {"cell": "1.01 nm², 64 atoms before the gas, 3×3 k-points and 510 eV", "whole_molecule": {"held_by": "1 bond between its N and the face's Ru", "shortest_distances_Å": {"its N to the face's Ru": 2.35}, "its_most_stretched_bond": "Si–N, by 5%", "bader_charge_of_the_bound_molecule_e": 0.03, "binding_energy_eV": {"r²SCAN+rVV10": -1.45, "rev-vdW-DF2": -1.1, "optB88-vdW": -1.15, "spread": "0.35 eV (24%)"}, "vibrations": "calculated", "desorption": {"log10_prefactor_per_second_at_250_C": 18.7, "log10_rate_constant_per_second": {"r²SCAN+rVV10": [1.7, 5.0, 7.2], "rev-vdW-DF2": [5.9, 8.4], "optB88-vdW": [5.3, 7.9, 9.6]}}}, "fastest_reaction_by_r²SCAN+rVV10_at_250_C": {"equation": "SiMe₃(NMe₂) → C₅H₁₄NSi* + H*, by C–H scission", "doubts": ["Some of these results are doubtful; see the notes after them."], "sort": "scission of one of its C–H bonds", "lengths_at_its_top_Å": {"C–H, parting": 1.45}, "bader_charge_of_the_gas's_atoms_at_its_end_e": -0.6, "reaction_energy_eV": {"r²SCAN+rVV10": -2.25, "rev-vdW-DF2": -1.81, "optB88-vdW": -1.68, "spread": "0.57 eV (25%)"}, "vibrations": "calculated", "log10_prefactor_per_second_at_250_C": 12.0, "notes_on_the_results": {"doubts": ["Its reaction energy is that of a lower form of the product, to which no way was calculated."]}}, "other_reactions": [{"equation": "SiMe₃(NMe₂) → SiMe₃* + NMe₂*", "doubts": ["Some of these results are doubtful; see the notes after them."], "r²SCAN+rVV10": {"reaction_energy_eV": -2.14}, "notes_on_the_results": {"doubts": ["No path was found.", "On its path the molecule comes near its periodic image, so the values include that contact.", "Its reaction energy is that of a lower form of the product, to which no way was calculated."]}}]}, "SiO₂": {"cell": "1.45 nm², 101 atoms before the gas, 1×1 k-points and 540 eV", "whole_molecule": {"held_by": "1 hydrogen bond between its N and the face's H", "shortest_distances_Å": {"its N to the face's H": 1.61}, "its_most_stretched_bond": "Si–N, by 3%", "bader_charge_of_the_bound_molecule_e": 0.12, "binding_energy_eV": {"r²SCAN+rVV10": -1.08, "rev-vdW-DF2": -1.06, "optB88-vdW": -1.3, "HSE06-D3(BJ)": -1.18, "ωB97M-V": -1.06, "spread": "0.24 eV (22%)"}, "vibrations": "calculated", "desorption": {"log10_prefactor_per_second_at_250_C": 18.4, "log10_rate_constant_per_second": {"r²SCAN+rVV10": [8.8, 10.3], "rev-vdW-DF2": [6.8, 9.0, 10.5], "optB88-vdW": [4.0, 6.7, 8.6], "HSE06-D3(BJ)": [5.4, 7.9, 9.6], "ωB97M-V": [6.9, 9.1, 10.6]}}}, "fastest_reaction_by_r²SCAN+rVV10_at_250_C": {"equation": "O–H* + SiMe₃(NMe₂) → O–SiMe₃* + HNMe₂", "doubts": ["Some of these results are doubtful; see the notes after them."], "sort": "exchange of its NMe₂ with the face's O–H", "lengths_at_its_top_Å": {"O–H, parting": 2.16, "H–N, forming": 1.02, "Si–O, forming": 1.93}, "reaction_energy_with_the_by_product_in_the_gas_eV": {"r²SCAN+rVV10": -0.99, "rev-vdW-DF2": -0.92, "optB88-vdW": -1.02, "HSE06-D3(BJ)": -1.01, "ωB97M-V": -1.0, "spread": "0.10 eV (10%)"}, "desorption_barrier_of_the_by_product_eV": {"r²SCAN+rVV10": 0.51, "rev-vdW-DF2": 0.47, "optB88-vdW": 0.66, "HSE06-D3(BJ)": 0.54, "ωB97M-V": 0.54, "spread": "0.19 eV (37%)"}, "vibrations": "calculated", "log10_prefactor_per_second_at_250_C": 12.1, "notes_on_the_results": {"doubts": ["An approximate top stands in for its transition state, so its rate is rough.", "Its top is a saddle that a separate search of ours found, and wasn't converged again here."]}}}}, "inhibitor_layers": {"Ru(0001)": {"form": "a layer of SiC₅H₁₄N from SiMe₃(NMe₂), held by C–Ru and N–Ru bonds (SiMe₃(NMe₂) → SiC₅H₁₄N* + ½ H₂)", "molecules_in_the_cell": 3, "molecules_per_nm2": 1.9, "height_Å": 5.4, "bonds_to_the_face": {"C–Ru": {"for_each_molecule": 3.0, "mean_Å": 2.33}, "N–Ru": {"for_each_molecule": 1.0, "mean_Å": 2.34}}, "share_of_the_face_hidden_from_above": 0.8, "widest_opening_from_above_Å": 1.8, "widest_opening_with_one_missing_Å": 7.6, "energy_of_adding_the_first_eV": {"r²SCAN+rVV10": -1.65, "rev-vdW-DF2": -1.35, "optB88-vdW": -1.29, "spread": "0.36 eV (22%)"}, "loss_by_heat": {"equation": "C₅H₁₄NSi* → CH₂* + C₄H₁₂NSi*", "doubts": ["Only the scission of one of each molecule's Si–C bonds was searched. Its other bonds may part far sooner.", "Some of these results are doubtful; see the notes after them."], "reaction_energy_eV": {"r²SCAN+rVV10": -0.73, "rev-vdW-DF2": -0.68, "optB88-vdW": -0.59, "spread": "0.14 eV (19%)"}, "vibrations": "calculated and estimated", "log10_rate_of_crossing_its_top_per_molecule_per_second": {"r²SCAN+rVV10": [10.1, 10.6, 11.0], "rev-vdW-DF2": [10.3, 10.8, 11.1], "optB88-vdW": [9.4, 10.1, 10.5], "spread": [0.9, 0.7, 0.6]}, "notes_on_the_results": {"doubts": ["By r²SCAN+rVV10 at 250 °C its product mostly falls back, so its rate of crossing is an upper limit on its decomposing by this path.", "Another proposed path, which might be lower, came to nothing in DFT.", "In C₅H₁₄NSi* → CH₂* + C₄H₁₂NSi* nothing was followed to the gas. Its products were reached by no joined path, and may still lie far above their lowest places. So the molecule may decompose nearly as fast as it crosses that top.", "Its reaction energy is that of a lower form of the product, to which no way was calculated."]}}, "loss_by_H₂": {"equation": "C₅H₁₄NSi* + H₂ → SiMe₃(NMe₂) + H*", "doubts": ["Some of these results are doubtful; see the notes after them."], "reaction_energy_with_the_by_product_in_the_gas_eV": {"r²SCAN+rVV10": 0.61, "rev-vdW-DF2": 0.45, "optB88-vdW": 0.54, "spread": "0.16 eV (26%)"}, "vibrations": "calculated", "log10_rate_per_molecule_per_second": {"r²SCAN+rVV10": [-1.6, 2.5, 4.5], "rev-vdW-DF2": [1.6, 3.6, 3.9], "optB88-vdW": [2.0, 3.4, 3.5], "spread": [3.6, 1.1, 1.0]}, "notes_on_the_results": {"doubts": ["Its path passes through a minimum at -1.14 eV in r²SCAN+rVV10, and its rate includes the wait there, with another state's vibrations standing in for that minimum's.", "This is of H₂'s binding. The face has rearranged under the bound molecule, in that 2 of its Ru–C and 1 of its Ru–H bonds parted. The binding includes that, and no barrier to it was searched for.", "This is of H₂'s binding. The bound molecule has a bond far longer than in the gas (H–H, by 31%), so it's only loosely called whole.", "The layer is crowded, in that its weakest molecule gains 0.4 eV less than a lone one in r²SCAN+rVV10. Any one molecule's loss can relieve that, so a fast loss may only thin the layer."]}}}, "SiO₂": {"form": "a layer of SiC₃H₉ from SiMe₃(NMe₂), held by Si–O bonds, in place of some of the face's H (SiMe₃(NMe₂) + H* → SiC₃H₉* + C₂H₇N)", "molecules_in_the_cell": 4, "molecules_per_nm2": 2.8, "height_Å": 3.1, "bonds_to_the_face": {"Si–O": {"for_each_molecule": 1.0, "mean_Å": 1.67}}, "share_of_the_face_hidden_from_above": 0.79, "widest_opening_from_above_Å": 3.2, "widest_opening_with_one_missing_Å": 5.1, "face's_protons_left_in_the_cell": {"O–H": 2}, "energy_of_adding_the_first_eV": {"r²SCAN+rVV10": -1.06, "rev-vdW-DF2": -0.97, "optB88-vdW": -1.11, "HSE06-D3(BJ)": -1.12, "ωB97M-V": -1.06, "spread": "0.15 eV (14%)"}, "loss_by_heat": {"equation": "C₃H₉OSi* + H* → C₃H₁₀OSi", "doubts": ["Some of these results are doubtful; see the notes after them."], "reaction_energy_with_the_by_product_in_the_gas_eV": {"r²SCAN+rVV10": 2.16, "rev-vdW-DF2": 1.95, "optB88-vdW": 2.21, "HSE06-D3(BJ)": 2.31, "ωB97M-V": 2.17, "spread": "0.36 eV (17%)"}, "vibrations": "calculated and estimated", "log10_rate_per_molecule_per_second": {"r²SCAN+rVV10": [-5.6, -1.4, 1.1], "rev-vdW-DF2": [-3.7, -0.4, 1.9], "optB88-vdW": [-6.0, -1.5, 1.2], "HSE06-D3(BJ)": [-7.2, -2.5, 0.2], "ωB97M-V": [-5.7, -1.7, 0.8], "spread": [3.5, 2.1, 1.7]}, "notes_on_the_results": {"doubts": ["Its top has no imaginary vibration among the atoms that were moved, so it's very flat, or needs more of the face to move.", "A path with a saddle 0.28 eV lower was passed over, for its poorer product or its other stages.", "The step C₃H₉OSi* + H* → C₃H₁₀OSi uses up a cell's 2 remaining acidic H, so by itself it can take at most 2 of its 4 molecules, and only thins the layer.", "The layer is crowded, in that its weakest molecule gains 0.4 eV less than a lone one in r²SCAN+rVV10. Any one molecule's loss can relieve that, so a fast loss may only thin the layer."]}}, "loss_by_H₂": {"equation": "C₃H₉Si* + H₂ → C₃H₁₀Si + H*", "doubts": ["Some of these results are doubtful; see the notes after them."], "reaction_energy_with_the_by_product_in_the_gas_eV": {"rev-vdW-DF2": 1.13, "optB88-vdW": 1.4, "HSE06-D3(BJ)": 1.21, "ωB97M-V": 1.29}, "vibrations": "calculated", "log10_rate_per_molecule_per_second": {"rev-vdW-DF2": [-24.9, -19.4, -15.7], "optB88-vdW": [-25.6, -20.0, -16.1], "HSE06-D3(BJ)": [-25.7, -16.2], "ωB97M-V": [-27.4, -21.4, -17.4]}, "notes_on_the_results": {"doubts": ["The layer is crowded, in that its weakest molecule gains 0.4 eV less than a lone one in r²SCAN+rVV10. Any one molecule's loss can relieve that, so a fast loss may only thin the layer."]}}}}, "precursor_on_a_full_layer": {"Ru(0001)": {"note": "These take the layer as given, though r²SCAN+rVV10 doesn't show it to stay at 150 or 250 or 350 °C.", "cell": "1.57 nm², with 163 atoms in the slab and its layer, 2×2 k-points and a cutoff of 510 eV", "whole_molecule": {"held_by": "no bond or hydrogen bond, going by distances", "shortest_distances_Å": {"its Ru to an inhibitor's H": 3.02}, "height_of_its_Ru_above_the_undisturbed_layer's_highest_heavy_atom_Å": 1.7, "bader_charge_of_the_bound_molecule_e": 0.0, "binding_energy_eV": {"r²SCAN+rVV10": -0.72, "rev-vdW-DF2": -0.59, "optB88-vdW": -0.83, "spread": "0.24 eV (33%)"}, "vibrations": "estimated", "desorption": {"log10_prefactor_per_second_at_250_C": 18.0, "log10_rate_constant_per_second": {"r²SCAN+rVV10": [12.1, 13.0], "rev-vdW-DF2": [12.2, "at once", "at once"], "optB88-vdW": [9.4, 11.0, 12.1]}}}}, "SiO₂": {"note": "These take the layer as given, though r²SCAN+rVV10 doesn't show it to stay at 350 °C.", "cell": "1.45 nm², with 149 atoms in the slab and its layer, 1×1 k-points and a cutoff of 540 eV", "not_searched": ["The clean face's reaction O–H* + Ru(EtCp)(NC₄H₄) → O–Ru(NC₄H₄)* + EtCpH wasn't searched here."], "whole_molecule": {"held_by": "no bond or hydrogen bond, going by distances", "shortest_distances_Å": {"its H to an inhibitor's H": 2.14}, "height_of_its_Ru_above_the_undisturbed_layer's_highest_heavy_atom_Å": 1.4, "bader_charge_of_the_bound_molecule_e": 0.0, "binding_energy_eV": {"r²SCAN+rVV10": -0.62, "rev-vdW-DF2": -0.54, "optB88-vdW": -0.85, "HSE06-D3(BJ)": -0.68, "ωB97M-V": -0.75, "spread": "0.31 eV (50%)"}, "vibrations": "estimated", "desorption": {"log10_rate_constant_per_second": {"r²SCAN+rVV10": [11.9, "at once", "at once"], "rev-vdW-DF2": [12.9, "at once", "at once"], "optB88-vdW": [9.1, 10.8, 12.0], "HSE06-D3(BJ)": [11.2, 12.5, "at once"], "ωB97M-V": [10.3, 11.8, 12.8], "spread": [3.8, null, null]}}}, "fastest_reaction_by_r²SCAN+rVV10_at_250_C": {"equation": "O–H* + Ru(EtCp)(NC₄H₄) → O–Ru(EtCp)* + pyrrole", "doubts": ["Some of these results are doubtful; see the notes after them."], "sort": "exchange of its NC₄H₄ with the face's O–H", "lengths_at_its_top_Å": {"O–H, parting": 1.27, "H–N, forming": 1.25, "Ru–O, forming": 4.03}, "reaction_energy_with_the_by_product_in_the_gas_eV": {"r²SCAN+rVV10": 1.1, "rev-vdW-DF2": 1.23, "optB88-vdW": 0.93, "HSE06-D3(BJ)": 1.2, "ωB97M-V": 0.94, "spread": "0.30 eV (27%)"}, "vibrations": "calculated and estimated", "log10_prefactor_per_second_at_250_C": 12.1, "notes_on_the_results": {"doubts": ["In DFT its products didn't keep the equation's bonds while they lay together on the surface, so only their energy apart is given.", "Other bonds changed too, or an inhibitor was pushed up, and the energies include that."]}}}}, "precursor_on_a_layer_with_one_molecule_missing": {"Ru(0001)": {"note": "These take the layer as given, though r²SCAN+rVV10 doesn't show it to stay at 150 or 250 or 350 °C.", "cell": "1.57 nm², with 142 atoms in the slab and its layer, 2×2 k-points and a cutoff of 510 eV", "not_searched": ["No further reaction was searched, since in the learned potential the precursor reacts freely with the face itself."], "whole_molecule": {"held_by": "bonding of its Ru to the face's Ru and bonding of its N to the face's Ru", "shortest_distances_Å": {"its N to the face's Ru": 2.1, "its Ru to the face's Ru": 2.63}, "height_of_its_Ru_above_the_undisturbed_layer's_highest_heavy_atom_Å": -2.4, "bader_charge_of_the_bound_molecule_e": -0.35, "binding_energy_eV": {"r²SCAN+rVV10": -2.25, "rev-vdW-DF2": -2.0, "optB88-vdW": -2.24, "spread": "0.25 eV (11%)"}, "vibrations": "estimated", "desorption": {"log10_prefactor_per_second_at_250_C": 18.0, "log10_rate_constant_per_second": {"r²SCAN+rVV10": [-8.1, -3.1, 0.3], "rev-vdW-DF2": [-5.1, -0.6, 2.3], "optB88-vdW": [-7.9, -2.9, 0.4], "spread": [3.0, 2.5, 2.0]}}}}, "SiO₂": {"note": "These take the layer as given, though r²SCAN+rVV10 doesn't show it to stay at 350 °C.", "cell": "1.45 nm², with 137 atoms in the slab and its layer, 1×1 k-points and a cutoff of 540 eV", "not_searched": ["The clean face's reaction O–H* + Ru(EtCp)(NC₄H₄) → O–Ru(NC₄H₄)* + EtCpH wasn't searched here."], "whole_molecule": {"held_by": "no bond or hydrogen bond, going by distances", "shortest_distances_Å": {"its C to an inhibitor's H": 2.56}, "height_of_its_Ru_above_the_undisturbed_layer's_highest_heavy_atom_Å": 0.8, "bader_charge_of_the_bound_molecule_e": 0.01, "binding_energy_eV": {"r²SCAN+rVV10": -0.74, "rev-vdW-DF2": -0.64, "optB88-vdW": -0.97, "HSE06-D3(BJ)": -0.78, "ωB97M-V": -0.84, "spread": "0.33 eV (45%)"}, "vibrations": "estimated", "desorption": {"log10_prefactor_per_second_at_250_C": 18.0, "log10_rate_constant_per_second": {"r²SCAN+rVV10": [10.5, 11.9, 12.9], "rev-vdW-DF2": [11.7, 12.9, "at once"], "optB88-vdW": [7.8, 9.7, 11.0], "HSE06-D3(BJ)": [9.9, 11.5, 12.5], "ωB97M-V": [9.3, 11.0, 12.1], "spread": [3.9, 3.2, null]}}}, "other_reactions": [{"equation": "O–H* + Ru(EtCp)(NC₄H₄) → O–Ru(EtCp)* + pyrrole, at another place", "r²SCAN+rVV10": {"reaction_energy_with_the_by_product_in_the_gas_eV": 0.86}}]}}, "comparison": {"about": "These are calculated steps on ideal slabs, and no forecast of whether or where a film grows, even where the methods agree. A rule that we built on such steps called 22 of 50 published cases of selective deposition rightly (44%), where always saying “no selectivity” gets 25. What follows comes from the same states as the rates above. The precursor's uptake is how often an empty site gains it for at least a second. Where the bound molecule stays that long, every collision is assumed to count, less any that a calculated saddle before that state turns back. Otherwise it's the collisions times the chance of its likeliest reaction that leaves its central atom there. It has a range where a product can fall back or carry that atom off, or where the whole molecule, if it ignored its neighbours, would fill most sites but leaves within a second, as the further step that uses that state up takes a second or no time. Where r²SCAN+rVV10 has a by-product leave within that second, its calculated exit is the further step, and gives no range. By our own criterion the inhibitor stays where a lone molecule takes the layer's form within 100 s at 100 Pa, and then can't return to the gas within a second. A form that loses an H to a metal, or an acidic one to a bare metallic nitride's N or a metal's adsorbed O (whose hop to the metal is assumed), stays instead unless it's over 0.2 eV uphill in free energy, with that H adsorbed or gone as H₂ at 0.1 Pa, and always where we lack the H's energy. The layer is then taken to be complete, unless heat removes one of its molecules, or takes one over the top of a scission on a metal (other than a β hydrogen's), within a second, which may only thin it, and the precursor then has no rate. Nor has it where a form that wouldn't last crosses such a top, or loses one of two fragments other than H, sooner than it returns to the gas. Otherwise, where no form stays the surface is taken to be clean, though a few molecules may still break there, and where only another form does, whose layer wasn't calculated, the precursor has no rate. A layer is full by our own cut-off on what a further molecule gains, and a missing molecule's site is as it was before the inhibitor came. Further bonds, cross-links and reactions of a molecule's leftover ligands are left out, and only a few sorts of loss were searched. A form that has given off a by-product is assumed not to return, though on a hydroxylated oxide it might, by taking a neighbouring OH's proton.", "the_inhibitor's_fate": {"Ru(0001)": {"note": "These leave out a possible way of decomposing, which wasn't searched.", "r²SCAN+rVV10": ["thins or decomposes", "thins or decomposes", "thins or decomposes"], "rev-vdW-DF2": ["thins or decomposes", "thins or decomposes", "thins or decomposes"], "optB88-vdW": ["thins or decomposes", "thins or decomposes", "thins or decomposes"]}, "SiO₂": {"r²SCAN+rVV10": ["stays", "stays", "is thinned by heat"], "rev-vdW-DF2": ["stays", "stays", "is thinned by heat"], "optB88-vdW": ["stays", "stays", "is thinned by heat"], "HSE06-D3(BJ)": ["stays", "stays", "is thinned by heat"], "ωB97M-V": ["stays", "stays", "is thinned by heat"]}}, "log10_of_the_precursor's_uptake_on_Ru(0001)_over_that_on_SiO₂": {"without the inhibitor": {"r²SCAN+rVV10": ["0.0 to 5.6", 4.6, 4.0], "rev-vdW-DF2": ["0.0 to 5.9", 4.8, 4.2], "optB88-vdW": [0.0, "0.0 to 1.6", 1.5], "spread": [5.9, 4.8, 2.7]}}, "at_250_C": {"the inhibitor": "By r²SCAN+rVV10, on Ru(0001) the inhibitor thins or decomposes, and on SiO₂ it stays. On Ru(0001) heat breaks up a better-held molecule of the layer in very roughly 10^-11 s (C₅H₁₄NSi* → CH₂* + C₄H₁₂NSi*, -0.7 eV), though its fragments may rejoin. What that leaves can differ from the calculated gap. On Ru(0001) H₂ removes a better-held molecule of the layer in about 10^-3 s (C₅H₁₄NSi* + H₂ → SiMe₃(NMe₂) + H*, +0.6 eV), which may only thin it, as it's crowded. What that leaves can differ from the calculated gap. On SiO₂ the inhibitor's own barrier is rough, as its top is no saddle. On SiO₂ heat removes a better-held molecule of the layer in very roughly 10^1 s (C₃H₉OSi* + H* → C₃H₁₀OSi, +2.2 eV), but that uses up the acidic H, and so only thins it. What that leaves can differ from the calculated gap. On SiO₂ one more molecule would still lower the free energy, by about 0.5 eV. On SiO₂ our full layer is denser than most measured trimethylsilyl layers on silica, so a real one may block far less.", "without the inhibitor": "By r²SCAN+rVV10, on Ru(0001) the precursor binds by 4.4 eV and stays, and is assumed to be taken up at every collision, which is an upper limit, as any barrier on its way in is left out. On Ru(0001) its bound state already has a bond far longer than in the gas, and so is partly reacted. On SiO₂ the precursor is taken up by reacting (O–H* + Ru(EtCp)(NC₄H₄) → O–Ru(EtCp)* + pyrrole), at about 10^0 s⁻¹. On SiO₂ part of that reaction's way has no calculated top, so the rate may be too high. On SiO₂ that reaction may have an easier way than the one that is given, so the rate may be too low. Its calculated uptake is at least tenfold faster on Ru(0001) by r²SCAN+rVV10 and rev-vdW-DF2, but left undecided between the two by optB88-vdW. It's over 1 s⁻¹ on both by optB88-vdW."}}}